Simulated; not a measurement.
{"formula": "Y4TeSe3", "space_group": "Pm-3m", "property": "orbital make-up of the electronic states", "method": {"name": "r²SCAN+rVV10, with Löwdin's projections of the states", "program": "our DFT code", "known_error": "In our tests on 61 crystals, our DFT code and VASP agreed within 0.05 eV on a centre and 1 point on a share nine times in ten, but another choice of orbitals often changes a share by 10 to 60% of itself, and typically moves a centre by 0.1 eV, or by 0.3 for an early metal's d and 0.7 for a metal's p."}, "notes": ["Our DFT code projects the states on free atoms' orbitals, made orthogonal by Löwdin's method, and our own script averages over energy, so counts and shares are approximate.", "A shell's centre is the mean energy of the middle 80% of its filled states, over all its element's atoms, and its marks are the means around their 10% and 90% points. Its count includes its share of the bonds, so a formally empty shell has one too.", "Energies are from the Fermi level, and states are counted down to −17 eV. A shell may have gaps between its marks, so its centre is a mean and needn't be a level. Weight in a distant band can pull a mark far out, and the centre too.", "Densities of states are of both spins, and are converged to about 5%, except beside narrow peaks and in dips. Those at the Fermi level are averaged over about 0.1 eV, so beside a steep edge they take in its tail.", "The rest of the states lies in shells that aren't named, such as most elements' outer s, or in no orbital, as between the atoms. Most metals' empty p shells aren't projected on, so their neighbours' counts and shares take in part of that weight.", "The d shell of Y is wide enough to take in part of the neighbours' states, so its weight in the filled states and at the Fermi level can be too high.", "These states are calculated without spin–orbit coupling, which would split Se 4p and Te 5p."], "values": {"filled_shells": {"Y 4d": {"electrons_per_atom": 2.2, "centre_eV": null, "lower_mark_eV": null, "upper_mark_eV": -0.3}, "Te 5s": {"electrons_per_atom": 1.5, "centre_eV": -13.41, "lower_mark_eV": -13.6, "upper_mark_eV": -12.9}, "Te 5p": {"electrons_per_atom": 4.4, "centre_eV": -5.07, "lower_mark_eV": -6.4, "upper_mark_eV": -4.0}, "Se 4p": {"electrons_per_atom": 4.6, "centre_eV": -5.17, "lower_mark_eV": -6.3, "upper_mark_eV": -4.2}}, "states_at_the_fermi_level_per_eV_per_atom": 0.52, "mean_states_per_eV_per_atom_in_ranges_from_the_fermi_level": {"−1.5 to 0 eV": 0.3, "−0.3 to 0 eV": 0.49, "0 to 0.3 eV": 0.54, "0 to 1.5 eV": 0.76}, "shares_at_the_fermi_level_percent": {"Y 4d": 83, "Se 4p": 6, "Te 5p": 2, "the rest": 9}, "states_at_the_fermi_level_per_eV_per_atom_of_its_element": {"Y 4d": 0.86, "Te 5s": 0.01, "Te 5p": 0.085, "Se 4p": 0.085}}, "structure": {"cell": {"a": 5.853}, "sites": [["Y", "1a", 0, 0, 0], ["Y", "3c", 0, 0.5, 0.5], ["Te", "1b", 0.5, 0.5, 0.5], ["Se", "3d", 0.5, 0, 0]], "relaxed_in": "r²SCAN+rVV10", "starting_structure": "a calculated one from the Alexandria database"}, "ground_state": {"method": "r²SCAN+rVV10", "program": "our DFT code", "energy_above_hull_meV_per_atom": 80, "magnetic_order": "none"}, "notes_on_the_results": {"notes": ["Part of Y 4d lies far down, among the s bands, which pull its lower mark down to −10.4 eV, and can pull its centre too, which comes out at −3.69 eV, so neither is given as a value.", "Within 1.5 eV of the Fermi level the density of states, per eV and atom and averaged over about 0.1 eV, is highest (1.02) at the upper end of that range. Within 1.5 eV of the Fermi level it is lowest (0.14) at the lower end of that range.", "The remaining notes are on the crystal's structure and ground state.", "Another structure of this formula, one from Alexandria in space group P6_3/mmc, lies 74 meV per atom below the crystal."]}, "run_times": {"this_property": ["Our DFT code, r²SCAN+rVV10 single point with density of states (8 atoms, 6×6×6 k-mesh, 11×11×11 k-mesh for the density of states): 27 s on 4 vCPUs (Intel Xeon)."]}}